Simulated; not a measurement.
{"formula": "HfZrMoZn", "space_group": "P4mm", "property": "orbital make-up of the electronic states", "method": {"name": "r²SCAN, with Löwdin's projections of the states", "program": "our DFT code", "known_error": "In our tests on 61 crystals, our DFT code and VASP agreed within 0.05 eV on a centre and 1 point on a share nine times in ten, but another choice of orbitals often changes a share by 10 to 60% of itself, and typically moves a centre by 0.1 eV, or by 0.3 for an early metal's d and 0.7 for a metal's p."}, "notes": ["Our DFT code projects the states on free atoms' orbitals, made orthogonal by Löwdin's method, and our own script averages over energy, so counts and shares are approximate.", "A shell's centre is the mean energy of the middle 80% of its filled states, over all its element's atoms, and its marks are the means around their 10% and 90% points. Its count includes its share of the bonds, so a formally empty shell has one too.", "In our tests against measurement (in arXiv:1505.05245 and arXiv:2007.11150), r²SCAN put the d states of Zn and Cd 1.6 to 3.2 eV too high.", "Energies are from the Fermi level, and states are counted down to −17 eV. A shell may have gaps between its marks, so its centre is a mean and needn't be a level. Weight in a distant band can pull a mark far out, and the centre too.", "Densities of states are of both spins, and are converged to about 5%, except beside narrow peaks and in dips. Those at the Fermi level are averaged over about 0.1 eV, so beside a steep edge they take in its tail.", "The rest of the states lies in shells that aren't named, such as most elements' outer s, or in no orbital, as between the atoms. Most metals' empty p shells aren't projected on, so their neighbours' counts and shares take in part of that weight.", "These states are calculated without spin–orbit coupling, which would split Hf 5d."], "values": {"filled_shells": {"Hf 5d": {"electrons_per_atom": 3.2, "centre_eV": -1.76, "lower_mark_eV": -4.2, "upper_mark_eV": -0.3}, "Zr 4d": {"electrons_per_atom": 3.2, "centre_eV": -1.67, "lower_mark_eV": -3.9, "upper_mark_eV": -0.3}, "Mo 4d": {"electrons_per_atom": 5.5, "centre_eV": -1.56, "lower_mark_eV": -3.0, "upper_mark_eV": -0.5}, "Zn 3d": {"electrons_per_atom": 9.9, "centre_eV": -7.17, "lower_mark_eV": -7.3, "upper_mark_eV": -7.0}}, "states_at_the_fermi_level_per_eV_per_atom": 0.86, "mean_states_per_eV_per_atom_in_ranges_from_the_fermi_level": {"−1.5 to 0 eV": 1.18, "−0.3 to 0 eV": 0.96, "0 to 0.3 eV": 0.74, "0 to 1.5 eV": 0.47}, "shares_at_the_fermi_level_percent": {"Mo 4d": 28, "Zr 4d": 25, "Hf 5d": 24, "Zn 3d": 1, "the rest": 23}, "states_at_the_fermi_level_per_eV_per_atom_of_its_element": {"Hf 5d": 0.83, "Zr 4d": 0.87, "Mo 4d": 0.95, "Zn 3d": 0.02}}, "structure": {"cell": {"a": 3.39, "c": 6.408}, "sites": [["Hf", "1a", 0, 0, 0], ["Zr", "1a", 0, 0, 0.4816], ["Mo", "1b", 0.5, 0.5, 0.2384], ["Zn", "1b", 0.5, 0.5, 0.7461]], "relaxed_in": "r²SCAN", "starting_structure": "a calculated one from the Alexandria database"}, "ground_state": {"method": "r²SCAN", "program": "our DFT code", "energy_above_hull_meV_per_atom": 36, "magnetic_order": "none"}, "notes_on_the_results": {"notes": ["Within 1.5 eV of the Fermi level the density of states, per eV and atom and averaged over about 0.1 eV, is highest (1.69) at −1.15 eV. It stays above half of that from −1.73 to +0.08 eV, which reaches beyond those 1.5 eV. Within 1.5 eV of the Fermi level it is lowest (0.21) at +1.00 eV."]}, "run_times": {"this_property": ["Our DFT code, r²SCAN single point with density of states (4 atoms, 726 k-points, 3,610-point k-mesh for the density of states): 35 s on 4 vCPUs (AMD EPYC)."]}}